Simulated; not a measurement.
{"formula": "NiV2O6", "space_group": "Pbcn", "property": "effective masses", "method": {"name": "r²SCAN+U without spin–orbit coupling or phonons, as the bare bands' conductivity masses, averaged over each edge's carriers at 300 K", "program": "The DFT code and BoltzTraP2 26.3.1"}, "notes": ["A carrier's mass is the harmonic mean over directions.", "The distance to the next band is the least at one k-point, among the states within 0.1 eV of the edge.", "A density-of-states mass is that of one band with both spins which would hold as many carriers.", "The moments are held in their order, which a real crystal may have lost at 300 K. Another order, even of nearly the same energy, can halve or double a heavy mass.", "These masses can depend strongly on the U, and with the same U two codes differed by a quarter in one of our tests. Real carriers in such a crystal may hop as small polarons, which are left out.", "Coordinates of k are in the reciprocal axes of the conventional cell.", "The remaining notes are on the crystal's structure and ground state.", "In our tests on oxides of divalent Mn or Ni, the gap in r²SCAN with a U was mostly too narrow, by up to 1.8 eV.", "r²SCAN+U can choose the wrong magnetic order, or give one to a crystal that really has none."], "caution": "Some of these results are doubtful; see the notes after them.", "structure": {"cell": {"a": 13.379, "b": 5.531, "c": 4.788}, "sites": [["Ni", "4c", 0, 0.1625, 0.25], ["V", "8d", 0.1618, 0.3191, 0.7443], ["O", "8d", 0.0829, 0.1254, 0.9003], ["O", "8d", 0.0966, 0.3945, 0.4389], ["O", "8d", 0.2463, 0.3668, 0.0913]], "relaxed_in": "r²SCAN+U (U = 2.4 eV on Ni and 1 eV on V)", "starting_structure": "a calculated one from the Materials Cloud three-dimensional crystals database, as copied in the data set Massive Atomic Diversity"}, "values": {"electron_mass_mₑ": 3.7, "electron_masses_by_direction_mₑ": {"along c": 3.2, "along a": 3.7, "along b": 4.5}, "electron_density_of_states_mass_mₑ": 3.2, "effective_density_of_conduction_states_at_300_K_per_cm3": 1.4e+20, "conduction_bottom_at": "near k = (0, 0.3, 0)", "distance_to_the_next_conduction_band_of_its_spin_eV": 0.0, "distance_to_the_conduction_bottom_of_the_other_spin_eV": 0.08, "hole_mass_mₑ": 3.1, "hole_masses_by_direction_mₑ": {"along c": 2.3, "along a": 3.4, "along b": 3.8}, "hole_density_of_states_mass_mₑ": 4.9, "effective_density_of_valence_states_at_300_K_per_cm3": 2.7e+20, "valence_top_at": "near k = (0.44, 0, 0.38)", "distance_to_the_next_valence_band_of_its_spin_eV": 0.0, "distance_to_the_valence_top_of_the_other_spin_eV": 0.12}, "ground_state": {"method": "r²SCAN+U", "program": "dft", "energy_above_hull_meV_per_atom": 7, "magnetic_order": "ferromagnetic", "kind_of_order_is_decided_in_this_method": false}, "notes_on_the_results": {"notes": ["The remaining notes are on the crystal's structure and ground state.", "The crystal lies 7 meV per atom above another structure of this formula, a measured one (COD 2002496) in space group P-1.", "The magnetic order is undecided, since the lowest states are too close to rank with confidence."], "on_the_method": {"known_error": "We have no test on magnets or on bands as narrow as its electrons' and holes', whose masses depend strongly on the functional and the U, and whose real carriers often hop as small polarons."}}, "run_times": {"this_property": ["r²SCAN+U single point with band energies, 11 runs (36 atoms, 120 k-points, spin-polarised): from 55 s (bands at 2 k-points) to 4.2 min (bands at 160 k-points) on 16 vCPUs, summing to 28 min.", "BoltzTraP2, band interpolation and Boltzmann transport (36 atoms, 33 bands, 534 irreducible k-points): 35 s on 4 vCPUs (Intel Xeon).", "Together these used 7.6 vCPU-hours."]}}